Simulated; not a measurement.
{"formula": "MgMoPd6", "space_group": "P4/mmm", "property": "relaxed structure and formation energy", "method": {"name": "r²SCAN", "program": "dft", "known_error": "On alloys and other crystals with few anions or none in our tests, it missed measured formation enthalpies by 0.05 eV per atom and volumes by 1.5% on average. Its competing phases and elements may have used any of our builds. Put on one zero, their energies agreed within 0.13 meV per atom in nine of ten, but about one magnetic run in fifty ended in another state."}, "notes": ["A learned potential took the relaxation's first steps, and DFT finished it. No distortion of lower symmetry was looked for, except any that an order of spins or orbitals brings, so the crystal may be unstable against one.", "The hull is built from a list of measured and predicted phases of these elements, in the same method. Most of those were relaxed by a learned potential and then loosely by DFT, which in a few left the potential's cell as it was.", "In our tests the cohesive energies of 22 transition metals missed by 0.4 eV per atom on average, and a compound carries its elements' errors in proportion.", "The states at the Fermi level are averaged over about 0.1 eV.", "A label such as Pd1 counts that element's sites, in the structure's order.", "The formation energy is relative to hcp Mg, bcc Mo and fcc Pd (ferromagnetic in r²SCAN, unlike the real metal; the moments lower that metal by about 10 meV per Pd atom)."], "caution": "Some of these results are doubtful; see the notes after them.", "structure": {"cell": {"a": 5.53, "c": 3.909}, "sites": [["Mg", "1a", 0, 0, 0], ["Mo", "1c", 0.5, 0.5, 0], ["Pd", "2f", 0, 0.5, 0], ["Pd", "4k", 0.2563, 0.2563, 0.5]], "relaxed_in": "r²SCAN", "before_relaxation": {"source": "a guess, made by putting other elements into another crystal's structure, and relaxing or resizing it with learned potentials", "space_group": "P4/mmm", "cell": {"a": 5.534, "c": 3.917}, "sites": [["Mg", "1a", 0, 0, 0], ["Mo", "1c", 0.5, 0.5, 0], ["Pd", "2f", 0, 0.5, 0], ["Pd", "4k", 0.2554, 0.2554, 0.5]]}}, "values": {"formation_energy_eV_per_atom": -0.295, "energy_above_hull_meV_per_atom": 0, "cohesive_energy_eV_per_atom": 4.29, "band_gap_eV": 0.0, "states_at_fermi_level_per_eV_per_atom": 0.26, "unenhanced_sommerfeld_coefficient_mJ_per_K2_per_mol_of_atoms": 0.6, "density_g_per_cm3": 10.54, "volume_Å3_per_atom": 14.94, "magnetic_order": "none", "dimensions_of_bonding": 3, "is_polar": false, "nearest_neighbours_Å": {"Pd–Pd": 2.7, "Mo–Pd": 2.73, "Mg–Pd": 2.77}, "neighbours": {"Mg": "12 Pd (4 at 2.77 and 8 at 2.80 Å) [cuboctahedron]", "Mo": "12 Pd (8 at 2.73 and 4 at 2.77 Å) [cuboctahedron]", "Pd1": "8 Pd at 2.76 Å, 2 Mg at 2.77 Å and 2 Mo at 2.77 Å [cuboctahedron]", "Pd2": "8 Pd (2 at 2.70, 4 at 2.76 and 2 at 2.83 Å), 2 Mo at 2.73 Å and 2 Mg at 2.80 Å [cuboctahedron]"}, "shortest_distances_of_other_pairs_Å": {"Mg–Mg": 3.91, "Mo–Mo": 3.91, "Mg–Mo": 3.91}, "lowest_mixture_of_other_formulas": [{"formula": "MgPd3", "space_group": "I4/mmm", "share_of_atoms": 0.5, "formation_energy_eV_per_atom": -0.471, "structure_is_from": "the Materials Project"}, {"formula": "MoPd2", "space_group": "Immm", "share_of_atoms": 0.312, "formation_energy_eV_per_atom": -0.079, "structure_is_from": "the Materials Project"}, {"formula": "MoPd8", "space_group": "I4/mmm", "share_of_atoms": 0.188, "formation_energy_eV_per_atom": -0.092, "structure_is_from": "Alexandria"}], "energy_above_that_mixture_meV_per_atom": -18}, "notes_on_the_results": {"notes": ["Learned potentials relaxed some other structures of this formula and put them higher, and DFT didn't calculate them, so one may still be lower.", "The relaxed crystal is itself among the listed phases, one built by analogy with a form of MgPd₆Sb.", "No lower state came from starting with parallel or opposed spins. The first, coarse run had moments, which died in the relaxation.", "Its electrons could fill whole bands, but these overlap the next by at least 1.06 eV."]}, "run_times": {"relaxation_and_ground_state": ["The learned potential PET-MAD, first guess at the structure, which DFT may not use (8 atoms): 9 s on 4 vCPUs (AMD EPYC).", "r²SCAN single point, 11 runs: from 8 s (8 atoms, 320 k-points, light settings) to 26 s (16 atoms, 160 k-points, spin-polarised, light settings) on 4 vCPUs, summing to 2.8 min.", "r²SCAN single point (16 atoms, 160 k-points, spin-polarised, light settings): 15 s on 16 vCPUs (Intel Xeon).", "r²SCAN relaxation, 2 runs (8 atoms, 300 k-points, spin-polarised, 5 steps): 12 to 13 s each on 16 vCPUs (AMD EPYC).", "r²SCAN single point with band energies (8 atoms, 350 k-points, bands at 194 k-points): 25 s on 4 vCPUs (Intel Xeon).", "Together these used 24 vCPU-minutes."]}}